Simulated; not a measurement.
{"formula": "Mn7SbO8(AsO4)", "space_group": "Imma", "property": "relaxed structure and formation energy", "method": {"name": "r²SCAN+U (U = 1.7 eV on Mn)", "program": "dft", "known_error": "On oxides and halides with a U in our tests, it missed measured formation enthalpies by 0.03 eV per atom and volumes by 1% on average. Its competing phases and elements may have used any of our builds. Put on one zero, their energies agreed within 0.13 meV per atom in nine of ten, but about one magnetic run in fifty ended in another state."}, "notes": ["A learned potential took the relaxation's first steps, and DFT finished it. No distortion of lower symmetry was looked for, except any that an order of spins or orbitals brings, so the crystal may be unstable against one.", "The values with spin–orbit coupling rest on a further run, with no atom moved and the spins started along c. All the others leave it out.", "The hull is built from a list of measured and predicted phases of these elements, in the same method. Most of those were relaxed by a learned potential and then loosely by DFT, which in a few left the potential's cell as it was.", "The energies of the metals with a U, and of O₂, F₂ and Cl₂, each have a shift that is fitted to measured formation enthalpies.", "A label such as Mn1 counts that element's sites, in the structure's order.", "Our list of phases has no other structure of this formula, so none was compared.", "A non-collinear magnetic order, of which none was calculated, may be lower.", "In our tests on oxides of divalent Mn or Ni, the gap in r²SCAN with a U was mostly too narrow, by up to 1.8 eV.", "r²SCAN+U can choose the wrong magnetic order, or give one to a crystal that really has none."], "caution": "Some of these results are doubtful; see the notes after them.", "structure": {"cell": {"a": 6.143, "b": 18.97, "c": 8.797}, "sites": [["Mn", "4c", 0.25, 0.25, 0.25], ["Mn", "8g", 0.25, 0.0935, 0.25], ["Mn", "8h", 0, 0.0736, 0.631], ["Mn", "8h", 0, 0.1664, 0.9749], ["Sb", "4a", 0, 0, 0], ["As", "4e", 0, 0.25, 0.6206], ["O", "8h", 0, 0.0103, 0.225], ["O", "8h", 0, 0.1715, 0.2163], ["O", "8h", 0, 0.1763, 0.7302], ["O", "8i", 0.23, 0.25, 0.5118], ["O", "16j", 0.2223, 0.077, 0.9949]], "relaxed_in": "r²SCAN+U (U = 1.7 eV on Mn)", "before_relaxation": {"source": "a measured one from the Crystallography Open Database", "space_group": "Imma", "cell": {"a": 6.062, "b": 18.847, "c": 8.727}, "sites": [["Mn", "4c", 0.25, 0.25, 0.25], ["Mn", "8g", 0.25, 0.0925, 0.25], ["Mn", "8h", 0, 0.0754, 0.6317], ["Mn", "8h", 0, 0.1679, 0.9706], ["Sb", "4a", 0, 0, 0], ["As", "4e", 0, 0.25, 0.6178], ["O", "8h", 0, 0.01, 0.2264], ["O", "8h", 0, 0.1745, 0.2272], ["O", "8h", 0, 0.178, 0.7235], ["O", "8i", 0.2307, 0.25, 0.5089], ["O", "16j", 0.2232, 0.0772, 0.9962]]}}, "values": {"formation_energy_eV_per_atom": -1.931, "energy_above_hull_meV_per_atom": 0, "band_gap_eV": 1.12, "gap_is_direct": false, "least_direct_gap_eV": 1.16, "density_g_per_cm3": 5.01, "volume_Å3_per_atom": 12.21, "magnetic_order": "ferrimagnetic", "kind_of_order_is_decided_in_this_method": false, "net_moment_μB_per_formula_unit": 5.0, "formation_energy_with_spin_orbit_eV_per_atom": -1.928, "band_gap_with_spin_orbit_eV": 1.12, "dimensions_of_bonding": 3, "is_polar": false, "nearest_neighbours_Å": {"As–O": 1.7, "Sb–O": 1.99, "Mn–O": 2.03}, "neighbours": {"Mn1, Mn2 and Mn4": "6 O at 2.13 to 2.31 Å [MnO₆ octahedron, angles 76 to 107°]", "Mn3": "4 O (1 at 2.03, 2 at 2.04 and 1 at 2.14 Å) [MnO₄ tetrahedron, angles 101 to 117°]", "Sb": "6 O (2 at 1.99 and 4 at 2.00 Å) [SbO₆ octahedron, angles 86 to 94°]", "As": "4 O (2 at 1.70 and 2 at 1.71 Å) [AsO₄ tetrahedron]", "O1 and O5": "1 Sb at 1.99 to 2.00 Å and 3 Mn at 2.03 to 2.27 Å", "O2": "5 Mn (1 at 2.13, 2 at 2.15 and 2 at 2.16 Å)", "O3": "1 As at 1.70 Å and 2 Mn at 2.14 and 2.16 Å", "O4": "1 As at 1.71 Å and 3 Mn (2 at 2.30 and 1 at 2.31 Å)"}, "shortest_distances_of_other_pairs_Å": {"Mn–Mn": 2.97, "Mn–Sb": 3.17}, "lowest_mixture_of_other_formulas": [{"formula": "Mn3O4", "space_group": "I4_1/amd", "share_of_atoms": 0.667, "formation_energy_eV_per_atom": -2.061}, {"formula": "MnAs2O4", "space_group": "C2", "share_of_atoms": 0.167, "formation_energy_eV_per_atom": -1.586, "structure_is_from": "our own calculations"}, {"formula": "MnSb2O4", "space_group": "P4_2/mbc", "share_of_atoms": 0.167, "formation_energy_eV_per_atom": -1.671, "structure_is_from": "the Materials Project"}], "energy_above_that_mixture_meV_per_atom": -14}, "measured": ["Measured at an unlisted temperature: a = 6.062 Å, b = 18.847 Å and c = 8.727 Å (Moore, American Mineralogist 55, 1489, 1970; COD 9000205). The relaxed volume is 2.8% larger. In the measured cell, the relaxed fractional coordinates put every atom within 0.12 Å of its measured place.", "Measured: density 5.14 g/cm³ (manganostibite, single crystal, X-ray density for ideal formula, X-ray diffraction).", "Measured: density 4.95 g/cm³ (manganostibite).", "Measured: density 5 g/cm³ (manganostibite, calculated from X-ray cell).", "Measured: volume 11.87 Å³/atom (diffraction)."], "notes_on_the_results": {"notes": ["Through its 4 to 6 O, each Mn shares edges with 0 to 8 Mn and 0 to 2 Sb, and corners with 3 to 7 Mn (Mn–O–Mn 109 to 164°), 0 to 3 Sb and 0 to 3 As. Through its 6 O, Sb shares edges with 6 Mn, and corners with 6 Mn. Through its 4 O, As shares corners with 10 Mn.", "The formation energy is relative to Mn's fitted energy, rhombohedral Sb, black As (not its usual form) and O₂'s fitted energy.", "The relaxed crystal is itself among the listed phases, one from the Materials Project, and the Materials Project or the COD lists a sample in its space group.", "The magnetic order is undecided, since the lowest states are too close to rank with confidence.", "The gap depends on the order: in r²SCAN+U and on the same k-points, another state, with opposed spins and no net moment, has a gap that is 0.51 eV narrower.", "In its magnetic order, a distortion shifts atoms by up to 0.01 Å, which is averaged out in the structure that is given.", "Occupations of the d shells' natural orbitals, out of 1 for each spin, with U = 1.7 eV on Mn: Mn1, majority 1.00 × 2, 0.99 × 3 and minority 0.11, 0.07, 0.04, 0.03 × 2; Mn2, majority 1.00 × 3, 0.99 × 2 and minority 0.10, 0.08, 0.04, 0.03 × 2; Mn3, majority 1.00 × 2, 0.99 × 3 and minority 0.08, 0.07, 0.06, 0.04, 0.03; Mn4, majority 1.00 × 3, 0.99, 0.98 and minority 0.10, 0.08, 0.03 × 2, 0.02.", "The band gap runs from the top of the valence bands at the zone-boundary point k = (0, 0.5, 0.5) in the minority spin to the bottom of the conduction bands at Γ in the other. The least direct gap within one spin lies at Γ. Here k is in the reciprocal axes of the conventional cell."]}, "run_times": {"relaxation_and_ground_state": ["The learned potential PET-OMat, first guess at the structure, which DFT may not use (42 atoms): 9 s on 4 vCPUs (Intel Xeon).", "r²SCAN+U single point, 85 runs (spin-polarised): from 16 s (42 atoms, 24 k-points) to 2.4 min (42 atoms, 72 k-points, light settings) on 16 vCPUs, summing to 68 min.", "r²SCAN+U search for the lowest filling of the orbitals (42 atoms, 9 k-points, spin-polarised, light settings): 5.9 min on 4 vCPUs (AMD EPYC).", "r²SCAN+U relaxation, 5 runs (42 atoms, spin-polarised): from 29 s (24 k-points, 6 steps) to 82 s (72 k-points, 6 steps) on 16 vCPUs, summing to 4.9 min.", "r²SCAN+U single point with band energies, 3 runs (42 atoms, spin-polarised): from 22 s (16 k-points, bands at 9 k-points) to 1.8 min (72 k-points, bands at 47 k-points) on 16 vCPUs (AMD EPYC), summing to 3.2 min.", "r²SCAN+U+SOC single point with band energies (42 atoms, 16 k-points, bands at 9 k-points): 68 s on 16 vCPUs (AMD EPYC).", "Together these used 21 vCPU-hours."]}}